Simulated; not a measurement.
{"formula": "Zn2Mn3O8", "space_group": "Pmn2_1", "property": "orbital make-up of the electronic states", "method": {"name": "r²SCAN+U (U = 1.7 eV on Mn), with Löwdin's projections of the states", "program": "our DFT code", "known_error": "In our tests on eleven compounds of Cr to Ni, VASP's U, which acts on other orbitals than our DFT code's, gave the d states 1 to 9 points more of the valence edge, in one made the lowest empty state another band's, and moved the d states' centre up by up to 0.4 eV and the anion's p down by up to 0.6 in the five where those were compared, while another choice of orbitals often changes a share by 10 to 60% of itself."}, "notes": ["Our DFT code projects the states on free atoms' orbitals, made orthogonal by Löwdin's method, and our own script averages over energy, so counts and shares are approximate.", "A shell's centre is the mean energy of the middle 80% of its filled states, over all its element's atoms, and its marks are the means around their 10% and 90% points. Its count includes its share of the bonds, so a formally empty shell has one too.", "What a shell has below the lowest energy that is counted, as in the 2s bands of N, O and F, is left out, so its count can be short.", "In our tests against measurement (in arXiv:1505.05245 and arXiv:2007.11150), r²SCAN put the d states of Zn and Cd 1.6 to 3.2 eV too high.", "Energies are from the valence-band top, and states are counted down to −12 eV, or −17 for Zn 3d. A shell may have gaps between its marks, so its centre is a mean and needn't be a level. Weight in a distant band can pull a mark far out, and the centre too.", "The U lowers the filled states of the shell that it acts on and raises the empty ones, so these figures depend on its size.", "The shares of the highest filled and the lowest empty state are means over any states that are degenerate with them. Those within 0.3 eV can differ, since a flatter band nearby can outweigh that state.", "The rest of the states lies in shells that aren't named, such as most elements' outer s, or in no orbital, as between the atoms. Most metals' empty p shells aren't projected on, so their neighbours' counts and shares take in part of that weight.", "The remaining notes are on the crystal's structure and ground state.", "In our tests on oxides, the gap in r²SCAN with a U missed measured ones by 0.5 eV on average, and was about as often too wide as too narrow.", "r²SCAN+U can choose the wrong magnetic order, or give one to a crystal that really has none."], "values": {"filled_shells": {"Zn 3d": {"electrons_per_atom": 9.9, "centre_eV": -4.51, "lower_mark_eV": -5.7, "upper_mark_eV": -2.4}, "Mn 3d": {"electrons_per_atom": 4.8, "centre_eV": -4.08, "lower_mark_eV": -6.3, "upper_mark_eV": -1.5}, "O 2p": {"electrons_per_atom": 5.0, "centre_eV": -3.23, "lower_mark_eV": -6.0, "upper_mark_eV": -0.8}}, "shares_within_0.3_eV_of_the_valence_band_top_percent": {"O 2p": 77, "Mn 3d": 15, "Zn 3d": 7, "the rest": 2}, "shares_within_0.3_eV_of_the_conduction_band_bottom_percent": {"Mn 3d": 54, "O 2p": 35, "Zn 3d": 1, "the rest": 11}, "shares_of_the_highest_filled_state_percent": {"O 2p": 81, "Zn 3d": 11, "Mn 3d": 7, "the rest": 1}, "shares_of_the_lowest_empty_state_percent": {"Mn 3d": 55, "O 2p": 32, "Zn 3d": 1, "the rest": 13}, "other_spins_edge_below_the_valence_band_top_eV": 0.28, "other_spins_edge_above_the_conduction_band_bottom_eV": 0.59, "top_and_bottom_have_opposite_spins": false}, "structure": {"cell": {"a": 5.754, "b": 4.926, "c": 9.307}, "sites": [["Zn", "2a", 0, 0.1661, 0], ["Zn", "2a", 0, 0.1698, 0.3922], ["Mn", "2a", 0, 0.8267, 0.6797], ["Mn", "4b", 0.2412, 0.6629, 0.1812], ["O", "2a", 0, 0.1611, 0.7877], ["O", "2a", 0, 0.4973, 0.5745], ["O", "2a", 0, 0.5372, 0.0676], ["O", "2a", 0, 0.8067, 0.2885], ["O", "4b", 0.221, 0.0196, 0.562], ["O", "4b", 0.2366, 0.6581, 0.7848]], "relaxed_in": "r²SCAN+U (U = 1.7 eV on Mn)", "starting_structure": "a guess, made by putting other elements into another crystal's structure, and relaxing or resizing it with learned potentials"}, "ground_state": {"method": "r²SCAN+U", "program": "our DFT code", "energy_above_hull_meV_per_atom": 0, "magnetic_order": "ferromagnetic"}, "run_times": {"this_property": ["Our DFT code, r²SCAN+U single point with density of states (26 atoms, 75 k-points, 660-point k-mesh for the density of states, spin-polarised): 2.3 min on 16 vCPUs (AMD EPYC)."]}}